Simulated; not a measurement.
{"formula": "Cs5AsSe4Cl2", "space_group": "Amm2", "property": "electric field gradients and quadrupole couplings", "method": {"name": "r²SCAN+rVV10", "program": "dft", "known_error": "In our tests on 74 crystals, 83 quadrupole couplings of various elements lay typically 10% from the measured ones, and within 25% four times in five, though small ones can be far off."}, "notes": ["The gradients are for atoms at rest. Vzz is the tensor's principal value of largest size. A coupling is the size of eQVzz/h, for the isotope's tabulated quadrupole moment Q (Stone, IAEA, INDC(NDS)-0833, 2021). A site's number counts its element's sites in the structure's order.", "The remaining notes are on the crystal's structure and ground state.", "The gap in r²SCAN+rVV10 is typically 20 to 30% too narrow, by our tests."], "caution": "Some of these results are doubtful; see the notes after them.", "values": {"sites": {"Cs1": {"Vzz_1e21_V_per_m2": 4.38, "asymmetry": 0.87, "isotope": "133Cs", "quadrupole_coupling_size_MHz": 0.363, "highest_NQR_line_MHz": 0.072}, "Cs2": {"Vzz_1e21_V_per_m2": 9.0, "asymmetry": 0.65, "isotope": "133Cs", "quadrupole_coupling_size_MHz": 0.746, "highest_NQR_line_MHz": 0.153}, "As": {"Vzz_1e21_V_per_m2": 2.05, "asymmetry": 0.59, "isotope": "75As", "quadrupole_coupling_size_MHz": 15.4, "highest_NQR_line_MHz": 8.14}, "Se1": {"Vzz_1e21_V_per_m2": 50.9, "asymmetry": 0.02}, "Se2": {"Vzz_1e21_V_per_m2": 53.0, "asymmetry": 0.05}, "Cl": {"Vzz_1e21_V_per_m2": -1.15, "asymmetry": 0.56, "Vzz_axis": "along c", "isotope": "35Cl", "quadrupole_coupling_size_MHz": 2.26, "highest_NQR_line_MHz": 1.19}}}, "structure": {"cell": {"a": 10.573, "b": 11.258, "c": 8.307}, "sites": [["Cs", "2a", 0, 0, 0], ["Cs", "8f", 0.2534, 0.1864, 0.4963], ["As", "2b", 0.5, 0, 0.0292], ["Se", "4c", 0.3198, 0, 0.8672], ["Se", "4e", 0.5, 0.1656, 0.1941], ["Cl", "4d", 0, 0.247, 0.2472]], "relaxed_in": "r²SCAN+rVV10", "starting_structure": "a calculated one from the Alexandria database"}, "ground_state": {"method": "r²SCAN+rVV10", "program": "dft", "energy_above_hull_meV_per_atom": 81, "magnetic_order": "none"}, "notes_on_the_results": {"notes": ["By Löwdin's projections, Cl's p orbital along the axis of Vzz holds 1.84 electrons, and the two across it 1.83 each on average. These counts move charge from anions to cations, so they compare only between sites with like neighbours, and to about 0.03 electron. In our tests an imbalance of under 0.2 electron followed the gradient poorly.", "Where the asymmetry is near 1, Vzz's sign and axis say little."]}, "run_times": {"this_property": ["r²SCAN+rVV10 single point with electric field gradients (12 atoms, 96 k-points): 91 s on 4 vCPUs (Intel Xeon).", "r²SCAN+rVV10 single point (12 atoms, 96 k-points): 65 s on 4 vCPUs (Intel Xeon).", "Together these used 10 vCPU-minutes."]}}